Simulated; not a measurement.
{"formula": "RbPbP", "space_group": "P3m1", "property": "effective masses", "method": {"name": "r²SCAN+rVV10 without spin–orbit coupling or phonons, as the bare bands' conductivity masses, averaged over each edge's carriers at 300 K", "program": "The DFT code and BoltzTraP2 26.3.1", "known_error": "In our tests against HSE06 with spin–orbit coupling, r²SCAN's mean masses were 8% off for the electrons of 12 semiconductors and 13% off for the holes of nine, which were mostly too light."}, "notes": ["A carrier's mass is the harmonic mean over directions.", "The distance to the next band is the least at one k-point, among the states within 0.1 eV of the edge.", "Spin–orbit coupling on its heavy atoms can change the masses markedly.", "Coordinates of k are in the reciprocal axes of the conventional cell.", "The remaining notes are on the crystal's structure and ground state.", "With spin–orbit coupling a gap in r²SCAN+rVV10 is usually too narrow, so it needn't be nearer the real one than the gap without."], "caution": "The crystal's structure or ground state is in some doubt; see the notes after the results.", "structure": {"cell": {"a": 4.173, "c": 6.526}, "sites": [["Rb", "1a", 0, 0, 0], ["Pb", "1b", "1/3", "2/3", 0.4598], ["P", "1c", "2/3", "1/3", 0.6599]], "relaxed_in": "r²SCAN+rVV10", "starting_structure": "a calculated one from the Alexandria database"}, "values": {"electron_mass_mₑ": 0.2, "electron_masses_by_direction_mₑ": {"in the ab plane": 0.17, "along c": 0.3}, "electron_density_of_states_mass_mₑ": 0.19, "effective_density_of_conduction_states_at_300_K_per_cm3": 2.1e+18, "conduction_bottom_at": "A", "distance_to_the_next_conduction_band_eV": 2.27, "hole_mass_mₑ": 0.56, "hole_masses_by_direction_mₑ": {"in the ab plane": 0.96, "along c": 0.3}, "hole_density_of_states_mass_mₑ": 1.7, "effective_density_of_valence_states_at_300_K_per_cm3": 5.7e+19, "valence_top_at": "near k = (0.06, 0.04, 0.49)", "distance_to_the_next_valence_band_eV": 0.53}, "ground_state": {"method": "r²SCAN+rVV10", "program": "dft", "energy_above_hull_meV_per_atom": 34, "magnetic_order": "none"}, "notes_on_the_results": {"notes": ["The remaining notes are on the crystal's structure and ground state.", "Spin–orbit coupling narrows the gap in r²SCAN+rVV10 little, if at all. In our tests on such compounds of Pb, Bi or Po, that gap was typically 20 to 30% narrower than HSE06's, which may itself be too wide."]}, "run_times": {"this_property": ["r²SCAN+rVV10 single point with band energies, 6 runs (3 atoms, 288 k-points): from 7 s (bands at 1 k-point) to 28 s (bands at 187 k-points) on 4 vCPUs (Intel Xeon), summing to 1.7 min.", "BoltzTraP2, band interpolation and Boltzmann transport (3 atoms, 2 bands, 422 irreducible k-points): 9 s on 4 vCPUs (AMD EPYC).", "Together these used 7.4 vCPU-minutes."]}}